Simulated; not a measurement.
{"series": "Guests making the same hops into vacancies of amorphous Ir₄₅Ta₅₅: hop 2, between sites of Ta", "what_changes": "the guest", "about": "These values are gathered from the members' own records, and the series may have further members that aren't given here. A pair of members is compared in the methods that have both. The methods disagree on it if two put it in opposite orders, each by more than any stated margin, and it's otherwise too close to tell if one is within that margin. Signs are counted likewise. A percentage is null where the mean size is within the margin. Agreement between methods doesn't show that they're right.", "quantities": [{"quantity": "the energy of putting the guest on that site, against both elements, in eV", "methods_and_checks": ["Plane-wave PAW DFT, on paths that a learned potential proposed, in cells of 100 to 120 atoms that learned potentials quenched. The other methods are single points on them, and PBEsol's and RPBE's are scaled to their own volumes. This missed its check. In 14 cases in glasses of metals alone, changes between guests in the main method's mean activation over the host's own atom were set against those in measured activation energies of diffusion (Hahn et al., 1987; Dörner and Mehrer, 1991; Sharma et al., 1994; Faupel et al., 2003). They were off by a mean of 0.28 eV, or 99% of their measured size, and 3 of the 6 over 0.3 eV had the right sign. No barrier, binding, substitution energy or vacancy's energy was checked by itself. Sites differ, and one guest's barriers in one host scatter by a median 60% of their mean."], "members": [{"member": "Li", "r²SCAN": 1.29, "PBEsol": 1.25, "RPBE": 1.21}, {"member": "Be", "r²SCAN": 0.46, "PBEsol": 0.45, "RPBE": 0.43}, {"member": "Na", "r²SCAN": 3.6, "PBEsol": 3.61, "RPBE": 3.62}, {"member": "Mg", "r²SCAN": 1.28, "PBEsol": 1.28, "RPBE": 1.26}, {"member": "Al", "r²SCAN": -0.22, "PBEsol": -0.17, "RPBE": -0.15}, {"member": "Si", "r²SCAN": -0.4, "PBEsol": -0.57, "RPBE": -0.33}, {"member": "P", "r²SCAN": -0.23, "PBEsol": -0.48, "RPBE": -0.1}, {"member": "K", "r²SCAN": 6.66, "PBEsol": 6.45, "RPBE": 6.69}, {"member": "Ti", "r²SCAN": -0.29, "PBEsol": -0.31, "RPBE": -0.24}, {"member": "V", "r²SCAN": -0.2, "PBEsol": -0.16, "RPBE": -0.16}, {"member": "Cr"}, {"member": "Mn"}, {"member": "Fe"}, {"member": "Co"}, {"member": "Ni"}, {"member": "Zn", "r²SCAN": 0.72, "PBEsol": 0.68, "RPBE": 0.79}, {"member": "Ga", "r²SCAN": 0.21, "PBEsol": 0.15, "RPBE": 0.32}, {"member": "Ge", "r²SCAN": 0.33, "PBEsol": 0.12, "RPBE": 0.38}, {"member": "Y", "r²SCAN": 2.18, "PBEsol": 1.92, "RPBE": 2.03}, {"member": "Zr", "r²SCAN": 0.54, "PBEsol": 0.42, "RPBE": 0.47}, {"member": "Nb", "r²SCAN": 0.12, "PBEsol": 0.1, "RPBE": 0.1}, {"member": "Mo", "r²SCAN": 0.12, "PBEsol": 0.09, "RPBE": 0.09}, {"member": "Ru", "r²SCAN": -0.22, "PBEsol": -0.2, "RPBE": -0.21}, {"member": "Rh", "r²SCAN": -0.28, "PBEsol": -0.33, "RPBE": -0.29}, {"member": "Pd", "r²SCAN": 0.48, "PBEsol": 0.25, "RPBE": 0.39}, {"member": "Ag", "r²SCAN": 2.06, "PBEsol": 1.75, "RPBE": 1.95}, {"member": "In", "r²SCAN": 1.47, "PBEsol": 1.4, "RPBE": 1.64}, {"member": "Sn", "r²SCAN": 1.15, "PBEsol": 1.04, "RPBE": 1.23}, {"member": "Sb", "r²SCAN": 1.32, "PBEsol": 1.1, "RPBE": 1.36}, {"member": "La", "r²SCAN": 3.48, "PBEsol": 3.12, "RPBE": 3.25}, {"member": "Hf", "r²SCAN": 0.29, "PBEsol": 0.22, "RPBE": 0.3}, {"member": "W", "r²SCAN": 0.25, "PBEsol": 0.2, "RPBE": 0.2}, {"member": "Re", "r²SCAN": -0.19, "PBEsol": -0.14, "RPBE": -0.14}, {"member": "Ir", "r²SCAN": -0.57, "PBEsol": -0.54, "RPBE": -0.53}, {"member": "Pt", "r²SCAN": -0.29, "PBEsol": -0.37, "RPBE": -0.28}, {"member": "Au", "r²SCAN": 1.25, "PBEsol": 1.0, "RPBE": 1.18}, {"member": "Bi", "r²SCAN": 2.89, "PBEsol": 2.54, "RPBE": 2.83}]}, {"quantity": "the guest's binding to the vacancy, positive where they attract, in eV", "methods_and_checks": ["Plane-wave PAW DFT, on paths that a learned potential proposed, in cells of 100 to 120 atoms that learned potentials quenched. The other methods are single points on them, and PBEsol's and RPBE's are scaled to their own volumes. This missed its check. In 14 cases in glasses of metals alone, changes between guests in the main method's mean activation over the host's own atom were set against those in measured activation energies of diffusion (Hahn et al., 1987; Dörner and Mehrer, 1991; Sharma et al., 1994; Faupel et al., 2003). They were off by a mean of 0.28 eV, or 99% of their measured size, and 3 of the 6 over 0.3 eV had the right sign. No barrier, binding, substitution energy or vacancy's energy was checked by itself. Sites differ, and one guest's barriers in one host scatter by a median 60% of their mean."], "members": [{"member": "Li", "note": "The pair falls from its start with hardly any barrier, so that is no resting place."}, {"member": "Be", "r²SCAN": -0.67, "PBEsol": -0.6, "RPBE": -0.62}, {"member": "Na", "note": "The guest's places with and without the vacancy are 2.1 Å apart, so the difference between two sites would count as binding."}, {"member": "Mg", "note": "The pair falls from its start with hardly any barrier, so that is no resting place."}, {"member": "Al", "r²SCAN": -0.09, "PBEsol": -0.02, "RPBE": -0.07}, {"member": "Si", "r²SCAN": -0.48, "PBEsol": -0.44, "RPBE": -0.44}, {"member": "P", "r²SCAN": -0.59, "PBEsol": -0.57, "RPBE": -0.52}, {"member": "K", "note": "The guest's places with and without the vacancy are 1.5 Å apart, so the difference between two sites might count as binding."}, {"member": "Ti", "r²SCAN": 0.01, "PBEsol": -0.01, "RPBE": 0.02}, {"member": "V", "r²SCAN": -0.54, "PBEsol": -0.51, "RPBE": -0.49}, {"member": "Cr"}, {"member": "Mn"}, {"member": "Fe"}, {"member": "Co"}, {"member": "Ni"}, {"member": "Zn", "note": "The pair falls from its start with hardly any barrier, so that is no resting place."}, {"member": "Ga", "r²SCAN": -0.14, "PBEsol": -0.09, "RPBE": -0.07}, {"member": "Ge", "r²SCAN": -0.21, "PBEsol": -0.17, "RPBE": -0.15}, {"member": "Y", "note": "The guest's places with and without the vacancy are 2.0 Å apart, so the difference between two sites would count as binding."}, {"member": "Zr", "note": "The pair falls from its start with hardly any barrier, so that is no resting place."}, {"member": "Nb", "r²SCAN": 0.04, "PBEsol": 0.02, "RPBE": 0.02}, {"member": "Mo", "r²SCAN": -0.46, "PBEsol": -0.43, "RPBE": -0.44}, {"member": "Ru", "r²SCAN": -0.72, "PBEsol": -0.68, "RPBE": -0.65}, {"member": "Rh", "r²SCAN": -0.6, "PBEsol": -0.58, "RPBE": -0.54}, {"member": "Pd", "r²SCAN": -0.38, "PBEsol": -0.36, "RPBE": -0.32}, {"member": "Ag", "note": "The pair falls from its start with hardly any barrier, so that is no resting place."}, {"member": "In", "note": "The pair falls from its start with hardly any barrier, so that is no resting place."}, {"member": "Sn", "note": "The pair falls from its start with hardly any barrier, so that is no resting place."}, {"member": "Sb", "r²SCAN": 0.53, "PBEsol": 0.53, "RPBE": 0.52}, {"member": "La", "note": "The guest's places with and without the vacancy are 1.4 Å apart, so the difference between two sites might count as binding."}, {"member": "Hf", "r²SCAN": 0.69, "PBEsol": 0.64, "RPBE": 0.66}, {"member": "W", "r²SCAN": -0.49, "PBEsol": -0.45, "RPBE": -0.46}, {"member": "Re", "r²SCAN": -0.76, "PBEsol": -0.7, "RPBE": -0.7}, {"member": "Ir", "r²SCAN": -0.66, "PBEsol": -0.62, "RPBE": -0.6}, {"member": "Pt", "r²SCAN": -0.44, "PBEsol": -0.43, "RPBE": -0.39}, {"member": "Au", "r²SCAN": -0.08, "PBEsol": -0.05, "RPBE": -0.04}, {"member": "Bi", "note": "The guest's places with and without the vacancy are 2.0 Å apart, so the difference between two sites would count as binding."}]}, {"quantity": "the hop's barrier, in eV", "methods_and_checks": ["Plane-wave PAW DFT, on paths that a learned potential proposed, in cells of 100 to 120 atoms that learned potentials quenched. The other methods are single points on them, and PBEsol's and RPBE's are scaled to their own volumes. This missed its check. In 14 cases in glasses of metals alone, changes between guests in the main method's mean activation over the host's own atom were set against those in measured activation energies of diffusion (Hahn et al., 1987; Dörner and Mehrer, 1991; Sharma et al., 1994; Faupel et al., 2003). They were off by a mean of 0.28 eV, or 99% of their measured size, and 3 of the 6 over 0.3 eV had the right sign. No barrier, binding, substitution energy or vacancy's energy was checked by itself. Sites differ, and one guest's barriers in one host scatter by a median 60% of their mean."], "members": [{"member": "Li", "note": "The guest hardly rests at its start, as its path rises by under 0.05 eV, on the band or in the single points."}, {"member": "Be", "r²SCAN": 0.58, "PBEsol": 0.54, "RPBE": 0.58}, {"member": "Na", "note": "From both sites the guest relaxed to within 1 Å of one place, so it makes no hop between them."}, {"member": "Mg", "note": "The guest hardly rests at its start, as its path rises by under 0.05 eV, on the band or in the single points."}, {"member": "Al", "r²SCAN": 0.38, "PBEsol": 0.26, "RPBE": 0.3}, {"member": "Si", "r²SCAN": 0.79, "PBEsol": 0.64, "RPBE": 0.7}, {"member": "P", "r²SCAN": 0.73, "PBEsol": 0.76, "RPBE": 0.69}, {"member": "K", "note": "From both sites the guest relaxed to within 1 Å of one place, so it makes no hop between them."}, {"member": "Ti", "r²SCAN": 0.49, "PBEsol": 0.4, "RPBE": 0.45}, {"member": "V", "r²SCAN": 1.01, "PBEsol": 1.08, "RPBE": 1.06}, {"member": "Cr"}, {"member": "Mn"}, {"member": "Fe"}, {"member": "Co"}, {"member": "Ni"}, {"member": "Zn", "note": "The guest hardly rests at its start, as its path rises by under 0.05 eV, on the band or in the single points."}, {"member": "Ga", "r²SCAN": 0.2, "PBEsol": 0.14, "RPBE": 0.14}, {"member": "Ge", "r²SCAN": 0.4, "PBEsol": 0.3, "RPBE": 0.32}, {"member": "Y", "note": "From both sites the guest relaxed to within 1 Å of one place, so it makes no hop between them."}, {"member": "Zr", "note": "The guest hardly rests at its start, as its path rises by under 0.05 eV, on the band or in the single points."}, {"member": "Nb", "r²SCAN": 0.72, "PBEsol": 0.63, "RPBE": 0.7}, {"member": "Mo", "r²SCAN": 1.53, "PBEsol": 1.4, "RPBE": 1.42}, {"member": "Ru", "r²SCAN": 1.29, "PBEsol": 1.25, "RPBE": 1.2}, {"member": "Rh", "r²SCAN": 0.86, "PBEsol": 0.81, "RPBE": 0.78}, {"member": "Pd", "PBEsol": 0.32, "RPBE": 0.31}, {"member": "Ag", "note": "The guest hardly rests at its start, as its path rises by under 0.05 eV, on the band or in the single points."}, {"member": "In", "note": "The guest hardly rests at its start, as its path rises by under 0.05 eV, on the band or in the single points."}, {"member": "Sn", "note": "The guest hardly rests at its start, as its path rises by under 0.05 eV, on the band or in the single points."}, {"member": "Sb", "r²SCAN": 0.11, "PBEsol": 0.02, "RPBE": 0.07}, {"member": "La", "note": "From both sites the guest relaxed to within 1 Å of one place, so it makes no hop between them."}, {"member": "Hf", "r²SCAN": 0.11, "PBEsol": 0.05, "RPBE": 0.1}, {"member": "Ta", "r²SCAN": 0.8, "PBEsol": 0.68, "RPBE": 0.75}, {"member": "W", "r²SCAN": 1.6, "PBEsol": 1.45, "RPBE": 1.49}, {"member": "Re", "r²SCAN": 1.65, "PBEsol": 1.6, "RPBE": 1.57}, {"member": "Ir", "r²SCAN": 1.13, "PBEsol": 1.06, "RPBE": 1.04}, {"member": "Pt", "r²SCAN": 0.43, "PBEsol": 0.38, "RPBE": 0.38}, {"member": "Au", "r²SCAN": 0.09, "PBEsol": 0.07, "RPBE": 0.06}, {"member": "Bi", "note": "From both sites the guest relaxed to within 1 Å of one place, so it makes no hop between them."}]}, {"quantity": "the energy of forming the vacancy beside the guest and making the hop, over that for the host's own atom, in eV", "methods_and_checks": ["Plane-wave PAW DFT, on paths that a learned potential proposed, in cells of 100 to 120 atoms that learned potentials quenched. The other methods are single points on them, and PBEsol's and RPBE's are scaled to their own volumes. This missed its check. In 14 cases in glasses of metals alone, changes between guests in the main method's mean activation over the host's own atom were set against those in measured activation energies of diffusion (Hahn et al., 1987; Dörner and Mehrer, 1991; Sharma et al., 1994; Faupel et al., 2003). They were off by a mean of 0.28 eV, or 99% of their measured size, and 3 of the 6 over 0.3 eV had the right sign. No barrier, binding, substitution energy or vacancy's energy was checked by itself. Sites differ, and one guest's barriers in one host scatter by a median 60% of their mean."], "members": [{"member": "Li", "note": "The guest hardly rests at its start, as its path rises by under 0.05 eV, on the band or in the single points."}, {"member": "Be", "r²SCAN": 0.45, "PBEsol": 0.46, "RPBE": 0.45}, {"member": "Na", "note": "From both sites the guest relaxed to within 1 Å of one place, so it makes no hop between them."}, {"member": "Mg", "note": "The guest hardly rests at its start, as its path rises by under 0.05 eV, on the band or in the single points."}, {"member": "Al", "r²SCAN": -0.33, "PBEsol": -0.4, "RPBE": -0.38}, {"member": "Si", "r²SCAN": 0.48, "PBEsol": 0.4, "RPBE": 0.4}, {"member": "P", "r²SCAN": 0.52, "PBEsol": 0.65, "RPBE": 0.47}, {"member": "K", "note": "From both sites the guest relaxed to within 1 Å of one place, so it makes no hop between them."}, {"member": "Ti", "r²SCAN": -0.32, "PBEsol": -0.27, "RPBE": -0.31}, {"member": "V", "r²SCAN": 0.75, "PBEsol": 0.91, "RPBE": 0.8}, {"member": "Cr"}, {"member": "Mn"}, {"member": "Fe"}, {"member": "Co"}, {"member": "Ni"}, {"member": "Zn", "note": "The guest hardly rests at its start, as its path rises by under 0.05 eV, on the band or in the single points."}, {"member": "Ga", "r²SCAN": -0.46, "PBEsol": -0.45, "RPBE": -0.54}, {"member": "Ge", "r²SCAN": -0.18, "PBEsol": -0.21, "RPBE": -0.28}, {"member": "Y", "note": "From both sites the guest relaxed to within 1 Å of one place, so it makes no hop between them."}, {"member": "Zr", "note": "The guest hardly rests at its start, as its path rises by under 0.05 eV, on the band or in the single points."}, {"member": "Nb", "r²SCAN": -0.12, "PBEsol": -0.07, "RPBE": -0.07}, {"member": "Mo", "r²SCAN": 1.19, "PBEsol": 1.15, "RPBE": 1.11}, {"member": "Ru", "r²SCAN": 1.21, "PBEsol": 1.24, "RPBE": 1.1}, {"member": "Rh", "r²SCAN": 0.66, "PBEsol": 0.71, "RPBE": 0.58}, {"member": "Pd", "r²SCAN": -0.07, "PBEsol": 0.0, "RPBE": -0.12}, {"member": "Ag", "note": "The guest hardly rests at its start, as its path rises by under 0.05 eV, on the band or in the single points."}, {"member": "In", "note": "The guest hardly rests at its start, as its path rises by under 0.05 eV, on the band or in the single points."}, {"member": "Sn", "note": "The guest hardly rests at its start, as its path rises by under 0.05 eV, on the band or in the single points."}, {"member": "Sb", "r²SCAN": -1.22, "PBEsol": -1.19, "RPBE": -1.2}, {"member": "La", "note": "From both sites the guest relaxed to within 1 Å of one place, so it makes no hop between them."}, {"member": "Hf", "r²SCAN": -1.38, "PBEsol": -1.26, "RPBE": -1.3}, {"member": "W", "r²SCAN": 1.3, "PBEsol": 1.22, "RPBE": 1.2}, {"member": "Re", "r²SCAN": 1.61, "PBEsol": 1.61, "RPBE": 1.52}, {"member": "Ir", "r²SCAN": 0.99, "PBEsol": 1.0, "RPBE": 0.89}, {"member": "Pt", "r²SCAN": 0.07, "PBEsol": 0.13, "RPBE": 0.02}, {"member": "Au", "r²SCAN": -0.63, "PBEsol": -0.56, "RPBE": -0.64}, {"member": "Bi", "note": "From both sites the guest relaxed to within 1 Å of one place, so it makes no hop between them."}]}]}